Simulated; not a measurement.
{"formula": "InGaCr2O6", "space_group": "R3", "property": "magnetic ground state among collinear orders", "method": {"name": "r²SCAN+U (U = 1 eV on Cr)", "program": "dft", "known_error": "On oxides and halides with a U in our tests, it told rightly whether a magnet has a net moment or is an antiferromagnet in 158 of 184, missed measured ordered moments by 0.3 μB on average, and gave an order to 10 of 11 that really have none. Its competing phases and elements may have used one too. Put on one zero, their energies agreed within 0.13 meV per atom in nine of ten, but about one magnetic run in fifty ended in another state."}, "notes": ["The moments are spins alone, and a site's is that within a sphere whose radius is about 0.4 of its atom's shortest bond.", "A label such as Cr1 counts that element's sites, in the structure's order.", "In our tests on oxides, the gap in r²SCAN with a U missed measured ones by 0.5 eV on average, and was about as often too wide as too narrow."], "caution": "Some of these results are doubtful; see the notes after them.", "values": {"magnetic_order": "ferromagnetic", "kind_of_order_is_decided_in_this_method": true, "net_moment_μB_per_formula_unit": 6.0, "magnetisation_T": 0.67, "site_moments_μB": {"Cr1": 2.48, "Cr2": 2.45}, "list_of_orders": [{"order": "parallel spins", "energy_meV_per_magnetic_atom": 0}, {"order": "spins opposed in 1/6 of the Cr1–Cr2 pairs at 3.71 Å and 1/6 at 3.77 Å", "energy_meV_per_magnetic_atom": 1.9}, {"order": "spins opposed in 1/3 of the Cr1–Cr2 pairs at 3.71 Å and 1/3 at 3.77 Å", "energy_meV_per_magnetic_atom": 3.7}, {"order": "spins opposed in none of the Cr1–Cr2 pairs at 3.71 Å and all at 3.77 Å", "energy_meV_per_magnetic_atom": 5.2}]}, "structure": {"cell": {"a": 5.128, "c": 13.698}, "sites": [["In", "3a", 0, 0, 0], ["Ga", "3a", 0, 0, 0.4921], ["Cr", "3a", 0, 0, 0.2863], ["Cr", "3a", 0, 0, 0.7895], ["O", "9b", 0.0066, 0.3151, 0.8813], ["O", "9b", 0.0314, 0.7266, 0.3865]], "relaxed_in": "r²SCAN+U (U = 1 eV on Cr)", "starting_structure": "a calculated one from the Alexandria database"}, "ground_state": {"method": "r²SCAN+U", "program": "dft", "energy_above_hull_meV_per_atom": 45}, "notes_on_the_results": {"notes": ["By their coarse meshes of k-points, the list's energies can be several meV off.", "The pairs that O bridges at over 140° are Cr–O–Cr at 3.77 Å (141°).", "This is the lowest state found from ten collinear starts. The list's distances and energies, per Cr, are from rougher runs with fewer k-points, on the structure relaxed from parallel spins. With the two compared states relaxed and with the full k-points, the best other state of short period lies 3.2 meV per Cr higher. An order that turns over less often, as with two layers up and two down, lies closer to parallel spins, at +1.9 meV per Cr with the full k-points, but isn't counted as the best other state. The list leaves out further states, from +6.1 up."]}}